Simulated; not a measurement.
{"material": "P4/nmm ZrSiSe(001) on Pm-3m YZn(100)", "family": "joints between two conductors", "design": {"substrate": "YZn", "film": "ZrSiSe", "fit": 1}, "method": "One abrupt interface between two stoichiometric slabs in vacuum, at 0 K, with the film strained to the substrate. Indices are on the axes of each space group's standard setting. Each crystal was relaxed beforehand in r²SCAN+rVV10 in VASP. The learned potential PET-MAD ranked its faces and endings, and with D3 chose the arrangement, and but for magnetic metals and some other magnets set the film's thinning and inner displacements and each slab's far face, which DFT holds as they are. r²SCAN+rVV10 in our DFT code (PAW, 480 eV, dipole correction) relaxed up to 6 Å on each side of the interface, and the same atoms of each slab alone, for up to three pairs of endings. The values are those of the pair with the highest work of separation less the cost of its two cuts, which is the potential's less what the bare slabs gain in DFT.", "check_against_measurements": {"summary": "The works were compared with published values for 30 pairs. The 6 pairs of solid elements, whose values rest on estimated surface energies, were 0.27 J/m² off (root mean square), but the 24 of a metal on a carbide, nitride or boride, mostly measured as liquid drops and then raised by 28% (the median by which the solid metals' calculated surface energies exceed their liquids' measured surface tensions), were 1.3 J/m² too high on average, and their differences hardly beat predicting none (1.15 against 1.26 J/m²). The work functions of 41 faces, nearly all of elements, were 0.31 eV off, and 0.11 eV too low on average. Works between other compounds, and the distance, are unchecked. About a fifth of the library was added after this comparison: most of its magnets, ordered alloys and semimetals, every crystal of over 24 atoms, and those with Pr, Nd or a noble gas.", "properties": {"work of separation": {"bar": "missed, with an error in a change of 1.18 J/m², against a bar of 0.45 and 1.44 for predicting no change", "least_change_taken_as_resolved": "1.45 J/m²"}, "contact potential": {"bar": "missed, with an error in a change of 0.41 eV, against a bar of 0.30 and 0.82 for predicting no change", "least_change_taken_as_resolved": "0.45 eV"}}}, "warnings": ["Nothing tests how far the two crystals would react in time, or whether this interface could be grown. Other faces, endings or oxygen contents can give very different values."], "caution": "Some of these results are doubtful; see the notes after them.", "substrate": {"formula": "YZn", "space_group": "Pm-3m", "lattice_lengths_A": [3.553, 3.553, 3.553], "face": "(100)", "cells_in_the_ending": 1, "outer_planes_before_relaxing": "Y, Zn at 1.8 Å", "on_the_relaxed_bare_face": "each element's outermost atom lies at a depth of 0.0 Å for Y and 1.6 Å for Zn", "bare_work_function_eV": 3.18}, "film": {"formula": "ZrSiSe", "space_group": "P4/nmm", "lattice_lengths_A": [3.61, 3.61, 8.538], "face": "(001)", "cells_in_the_ending": 1, "outer_planes_before_relaxing": "Se, Zr at 1.0 Å", "on_the_relaxed_bare_face": "each element's outermost atom lies at a depth of 0.0 Å for Se, 1.1 Å for Zr and 3.3 Å for Si", "note": "The lattice lengths are the unstrained crystal's, and the bare levels the strained film's.", "bare_work_function_eV": 4.88}, "fit": "1 cell of ZrSiSe(001) on 1 of YZn(100), with [010] along [010], in 12.6 Å² and 20 atoms; the film is strained by −1.6% and −1.6% in the plane and +2.3% along its normal", "values": {"work_of_separation_J_per_m2": 2.06, "shortest_distance_across_A": 2.91, "contact_potential_eV": 1.7}, "standard_errors": {}, "definitions": {"work_of_separation_J_per_m2": "The energy to part the interface into two relaxed slabs, with the film still strained.", "shortest_distance_across_A": "The shortest distance between an atom of the substrate and one of the film.", "contact_potential_eV": "The film's work function less the substrate's, on the bare faces that join."}, "search": ["the learned potential PET-MAD, with D3's dispersion, relaxed 32 placings of 2 pairs of endings, and has a work of separation of 2.35 J/m² for this one", "YZn ends, before relaxing and in one cell of its face, in Y, Zn at 1.8 Å", "ZrSiSe ends, before relaxing and in one cell of its face, in Se, Zr at 1.0 Å"], "other_endings": ["in the same DFT with YZn ending in Zn, Y at 1.8 Å, which ranks 1.12 J/m² behind: contact potential +0.54 eV and work of separation 0.94 J/m², with a bare work function of 4.33 eV for YZn and Se–Zn nearest across (its joined cell's furthest atom, of Zn, moved 0.09 Å)"], "bonding": "shortest distance across 2.91 Å (Se–Y, the film's atom first); contacts within 1.17 times their covalent radii and 0.7 Å of both atoms' shortest: Se–Y 15.8 per nm² at 2.91 Å", "structure": {"cell_A": [[3.553, 0.0, 0.0], [0.0, 3.553, 0.0], [0.0, 0.0, 43.2]], "symbols": "Zn Y Zn Y Zn Y Zn Y Se Zr Si Si Zr Se Se Zr Si Si Zr Se", "substrate_atoms": 8, "positions_from_the_learned_potential_A": [[1.78, 1.77, 6.68], [3.55, 3.55, 8.29], [1.78, 1.78, 10.08], [0.0, 0.0, 11.84], [1.78, 1.78, 13.62], [3.55, 0.0, 15.38], [1.78, 1.78, 17.19], [3.55, 3.55, 18.93], [0.01, 1.77, 36.52], [1.78, 3.55, 35.35], [0.0, 3.55, 33.2], [1.78, 1.77, 33.2], [0.0, 1.77, 31.04], [1.78, 3.55, 29.97], [0.0, 1.77, 27.72], [1.78, 3.55, 26.64], [0.0, 3.55, 24.49], [1.78, 1.77, 24.49], [0.0, 1.77, 22.37], [1.78, 3.55, 21.19]], "relaxed_positions_A": [[1.78, 1.77, 6.68], [3.55, 3.55, 8.29], [1.78, 1.78, 10.08], [0.0, 0.0, 11.84], [1.78, 1.78, 13.62], [3.55, -0.0, 15.35], [1.78, 1.78, 17.13], [3.55, 3.55, 18.83], [0.01, 1.77, 36.53], [1.78, 3.55, 35.37], [0.0, 3.55, 33.22], [1.78, 1.77, 33.22], [0.0, 1.77, 31.06], [1.78, 3.55, 29.98], [0.0, 1.77, 27.73], [1.78, 3.55, 26.66], [0.0, 3.55, 24.49], [1.78, 1.77, 24.49], [0.0, 1.77, 22.39], [1.78, 3.55, 21.13]], "largest_force_eV_per_A": 0.024}, "notes_on_the_results": {"warnings": ["ZrSiSe has few states at its Fermi level, which its faces, strain or doping can therefore move, and it's calculated without spin–orbit coupling."]}, "run_times": ["structure search with the learned potential PET-MAD and D3 (20 atoms): 81 s on 16 vCPUs (Intel Xeon).", "r²SCAN+rVV10 relaxation of a slab in our DFT code, 5 runs (8 to 20 atoms): 16 to 76 s each on 16 vCPUs (AMD EPYC).", "r²SCAN+rVV10 single point of a slab in our DFT code, 5 runs (8 to 20 atoms): 16 to 60 s each on 16 vCPUs (AMD EPYC)."]}